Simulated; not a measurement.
{"formula": "Ta4FeC2", "space_group": "Cmcm", "property": "plasma frequency and Fermi velocity", "method": {"name": "r²SCAN", "program": "The DFT code and BoltzTraP2 26.3.1", "known_error": "In our tests on 28 metals, its plasma frequencies missed the measured ones by 13% in the median and were mostly too high, most of all in the magnets Fe and FeSn, at 1.7 and 2.6 times the measured."}, "notes": ["BoltzTraP2 interpolated the bands from 513 irreducible k-points. The sums over the Fermi surface are at 300 K, without spin–orbit coupling. The plasma frequency is Drude's, unscreened. All electrons are taken to have one mean free path λ, which isn't calculated. Correlations that make electrons heavier are left out.", "These are the figures of the magnetic order that is given, and can change much with that order.", "The remaining notes are on the crystal's structure and ground state.", "r²SCAN puts the magnetic metals Cr, Fe and Co too low in energy beside many of their compounds, so one that has been made can seem unstable, most of all where that element is among its competing phases.", "r²SCAN can give a metal moments that are too large, or that the real one lacks, and can choose the wrong order."], "values": {"plasma_frequency_eV": 3.14, "rms_fermi_velocity_1e5_m_per_s": 3.46, "resistivity_times_mean_free_path_1e-16_ohm_m2": 19.3, "lowest_plasma_frequency_eV": 2.62, "highest_plasma_frequency_eV": 3.66, "resistivity_times_mean_free_path_along_best_axis_1e-16_ohm_m2": 15.0, "resistivity_times_mean_free_path_along_worst_axis_1e-16_ohm_m2": 26.0, "spin_polarisation_of_current_percent": 11}, "structure": {"cell": {"a": 3.153, "b": 10.592, "c": 11.136}, "sites": [["Ta", "4a", 0, 0, 0], ["Ta", "4c", 0, 0.4278, 0.25], ["Ta", "8f", 0, 0.2697, 0.611], ["Fe", "4c", 0, 0.1092, 0.25], ["C", "8f", 0, 0.3648, 0.0618]], "relaxed_in": "r²SCAN", "starting_structure": "a calculated one from the Alexandria database"}, "ground_state": {"method": "r²SCAN", "program": "dft", "energy_above_hull_meV_per_atom": 104, "magnetic_order": "ferromagnetic"}, "notes_on_the_results": {"notes": ["The plasma frequency is 3.66 eV along a, 3.04 along c and 2.62 along b, with a root mean square of 3.14.", "The resistivity times λ is 15.0 × 10⁻¹⁶ Ω m² along a, 19.8 along c and 26.0 along b, with a harmonic mean of 19.3.", "The mean plasma frequency is 2.34 eV for the majority spin and 2.09 eV for the minority spin, which add in squares. In these sums the two spins have 0.22 and 0.19 states per eV and atom, with root-mean-square velocities of 3.52 and 3.39 × 10⁵ m/s. With one relaxation time, the current's spin polarisation is 11%, in favour of the majority spin."]}, "run_times": {"this_property": ["r²SCAN single point with band energies, 5 runs (14 atoms, 576 k-points, spin-polarised): from 37 s (bands at 96 k-points) to 75 s (bands at 320 k-points) on 16 vCPUs (AMD EPYC), summing to 4.7 min.", "BoltzTraP2, band interpolation and Boltzmann transport, 3 runs (14 atoms): from 7 s (17 bands, 96 irreducible k-points) to 10 s (17 bands, 513 irreducible k-points) on 4 vCPUs (AMD EPYC), summing to 24 s.", "Together these used 76 vCPU-minutes."]}}